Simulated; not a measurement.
{"formula": "YBiF6", "space_group": "Fm-3m", "property": "surface energy and band edges", "of": {"face": "(1 1 1)", "termination": "half a plane of Bi, with 3 F at 1.31 Å beneath it as cut"}, "method": {"name": "r²SCAN on a slab", "program": "dft"}, "notes": ["The cut leaves half of one plane on each side, and a face that ends in a whole plane can have very different values.", "The cut breaks 8.8 Bi–F (2.27 Å) bonds per nm², for the two new faces together.", "The slab is bare and stoichiometric. A learned potential (PET-OMat) chose its cut and starting positions, from which r²SCAN relaxed it, with its middle held.", "The values leave out spin–orbit coupling.", "The remaining notes are on the crystal's structure and ground state.", "Without spin–orbit coupling, the gap in r²SCAN of a compound of Pb, Bi or Po can be far wider than the real one, as it is in PbTe and Bi₂Te₃.", "With spin–orbit coupling a gap in r²SCAN is usually too narrow, so it needn't be nearer the real one than the gap without."], "caution": "Some of these results are doubtful; see the notes after them.", "values": {"surface_energy_J_per_m2": null, "ionisation_energy_eV": null, "electron_affinity_eV": null}, "structure": {"cell": {"a": 8.882}, "sites": [["Y", "4a", 0, 0, 0], ["Bi", "4b", 0.5, 0.5, 0.5], ["F", "24e", 0.245, 0, 0]], "relaxed_in": "r²SCAN", "starting_structure": "a calculated one from the Alexandria database", "slab": {"atoms": 48, "thickness_A": 15.4, "surface_cell": {"a": 6.28, "b": 10.88, "gamma": 90.0}}}, "ground_state": {"method": "r²SCAN", "program": "dft", "energy_above_hull_meV_per_atom": 117, "magnetic_order": "none"}, "notes_on_the_results": {"notes": ["More than 3.5 Å below the face, neighbouring atoms move 0.6 Å against each other as the slab relaxes, so it may no longer be a piece of this crystal. So its figures are unreliable, and none is given as a value.", "The remaining notes are on the crystal's structure and ground state.", "The crystal's relaxation began in space group R-3 with 8 atoms in the primitive cell, and ended within 0.03 Å of the higher symmetry of space group Fm-3m."], "on_the_method": {"known_error": "None applies, since it gives no value."}}, "run_times": {"this_property": ["The learned potential PET-OMat, first guess at the structure, which DFT may not use (8 atoms): 8 s on 4 vCPUs (Intel Xeon).", "The learned potential PET-OMat, screening and relaxations of candidate slabs, 3 runs (at most 128 atoms): from 73 s (1 face) to 5.5 min (8 faces) on 16 vCPUs (Intel Xeon), summing to 7.9 min.", "r²SCAN relaxation in a fixed cell, 5 runs (cell with vacuum): from 14 s (24 atoms, 9 k-points, 6 steps) to 33 s (48 atoms, 6 k-points, 11 steps) on 16 vCPUs (AMD EPYC), summing to 2.0 min.", "r²SCAN single point, 5 runs (cell with vacuum): from 11 s (24 atoms, 16 k-points) to 24 s (48 atoms, 8 k-points) on 16 vCPUs (AMD EPYC), summing to 88 s.", "r²SCAN single point, 4 runs: from 6 s (8 atoms, 96 k-points) to 8 s (16 atoms, 40 k-points) on 4 vCPUs (AMD EPYC), summing to 28 s.", "r²SCAN single point with band energies, 2 runs (bands at 20 k-points, cell with vacuum): 42 s (48 atoms, 12 k-points) and 45 s (40 atoms, 16 k-points) on 16 vCPUs (AMD EPYC).", "r²SCAN single point with band energies, 2 runs (8 atoms, bands at 1 k-point): 3 s (3×3×3 k-mesh) and 3 s (50 k-points) on 4 vCPUs (AMD EPYC).", "HSE06 single point with band energies (8 atoms, 3×3×3 k-mesh, bands at 3 k-points): 9 s on 16 vCPUs (AMD EPYC).", "HSE06 single point (24 atoms, 4 k-points, cell with vacuum): 15 s on 16 vCPUs (AMD EPYC).", "Together these used 3.6 vCPU-hours.", "These runs were for 3 cuts of its faces together."]}}